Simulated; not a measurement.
{"material": "amorphous SiO₂/largely crystalline HfO₂ with an oxide layer of 75% B and 25% Sm", "family": "dipole layers between amorphous silica and largely crystalline hafnia", "design": {"dopant": "Sm", "codopant": "B", "share": 75}, "added_cations_1e14_per_cm2": {"B": 5.44, "Sm": 1.81}, "method": "Learned potentials made this structure. NEP89 quenched the two films, and PET-MAD relaxed them, and then, with every mass set to 25 u, melted the middle of the stack at 5000 K, held it at 3200 K for 4.5 ps, cooled it to 1400 K in 9 ps and then to 100 K, and relaxed it. r²SCAN in our DFT code at 500 eV (PAW, Γ point, dipole correction) then relaxed it for up to 12 steps, towards 0.12 eV/Å. Atoms tagged 0 stayed where the potentials put them, and those tagged 2 moved as one body. The undoped stacks' and crystalline oxides' values were calculated beforehand in our DFT code, with the same PAW files. A threshold shift is the vacuum step of a blank, which is the same stack with a layer of HfO₂, less this stack's. The learned potential is poor for open 4f shells, so it melted Y in place of Sm, and only the DFT relaxation tells the two apart. There Sm is trivalent, with its 4f electrons held in the core, so their levels are left out of the gap.", "check_against_measurements": "This method missed its check: for six elements, differences between mean shifts were 0.32 V off, where 0.25 was allowed and predicting no change gives 0.44. That supports a large change's direction, and not its size. The other quantities are unchecked. No measured shift was compared for B. No measured shift was compared for Sm.", "limits": "There is no silicon channel, gate metal or fixed charge, and the layer was put at the interface by hand. The potentials have no explicit long-range electrostatics. PET-MAD's energies favour large dipoles more than r²SCAN's do, so it probably exaggerates differences between layers. The slab's free faces can set its gap. The melt's height is fixed by an assumed volume for each oxide, which the added thickness mostly repeats.", "note": "This is one small glass. Its step scatters from glass to glass by 0.6 to 1.2 V, depending on the layer, so only the mean of many is a prediction. A state's shares are as our DFT code divides it among the atoms, and another division would give other shares.", "caution": "Some of these results are doubtful; see the notes after them.", "zero_of_the_shifts": "The blank only adds HfO₂ to HfO₂, which should shift nothing, yet its vacuum step lies 0.26 ± 0.05 V from that of the stack with no layer, for an unknown cause. So the zero of these shifts is unsure by about that much, and those from the blank were mostly more negative than the measured ones. This layer's mean shift is negative from the blank and positive from the stack with no layer, so the calculation doesn't show which way it moves a threshold.", "threshold_shift_of_all_cells_V": {"mean": -0.208, "standard_error": 0.078, "cells": 127, "mean_from_the_stack_with_no_layer": 0.052}, "r2SCAN": {"vacuum_step_hafnia_less_silica_eV": -0.133, "slab_gap_eV": 4.491, "highest_filled_state_shares": {"O": 0.95, "Si": 0.0, "Hf": 0.04, "Sm": 0.0, "B": 0.01}, "lowest_empty_state_shares": {"O": 0.41, "Si": 0.0, "Hf": 0.58, "Sm": 0.0, "B": 0.0}, "threshold_shift_V": -0.321, "largest_force_left_eV_per_angstrom": 0.068, "dopants": {"B": {"effective_coordination_number": 2.95, "oxygen_bond_angstrom": 1.365, "share_of_its_oxygens_on_Si": 0.31, "share_of_its_oxygens_on_Hf": 0.5}, "Sm": {"effective_coordination_number": 5.08, "oxygen_bond_angstrom": 2.327, "share_of_its_oxygens_on_Si": 0.7, "share_of_its_oxygens_on_Hf": 0.5}}, "Si_O_Si_bridges": 41, "oxygens_on_one_Si": 14, "O_O_bonds": 0}, "structure_from_the_learned_potentials": {"cell_angstrom": [10.5, 10.5, 29.0], "elements": "O O Si Si Si O O O Si O O Si O O Si O Si O Si Si O O O O O Si O Si O O O O Si O Si Si O O Si O O O O Si O O O O O O Si O O Si O O O O O O Si O Si O Si Si O O O Si Si O O O O O O O Hf O O Hf O Hf O Hf Hf O Hf O Hf Hf O O Hf O O O Hf O O O O O O Hf O O Hf O O Hf O O Hf O Hf O Hf O Hf Hf Hf O Hf O Hf O O O Hf O O O O O O O O O Hf O O Hf O O O Sm B O B O O B O B O O B O O O B Sm", "tags": "11100011100110011011101000011110000000100010011110101111001111101011100022111121112122111221121122212221122111211111211112212211121212112211111211111111111111111111", "positions_angstrom": [[3.4, 10.324, 10.105], [9.421, 0.791, 10.595], [0.84, 6.732, 11.16], [5.177, 0.056, 6.905], [10.236, 8.836, 7.29], [8.065, 0.122, 8.604], [5.31, 6.576, 15.26], [1.365, 1.558, 10.549], [4.745, 2.318, 13.914], [1.141, 4.42, 7.684], [4.697, 5.555, 5.724], [1.167, 5.21, 13.804], [7.55, 3.884, 19.895], [2.021, 5.082, 5.319], [1.091, 3.98, 6.118], [4.303, 2.855, 12.448], [4.827, 2.545, 10.934], [6.965, 6.523, 6.867], [9.053, 10.008, 9.717], [4.826, 5.001, 9.471], [1.218, 6.289, 9.635], [5.476, 10.496, 8.468], [8.091, 6.817, 9.242], [4.266, 1.364, 6.505], [8.49, 2.088, 6.875], [3.159, 6.142, 5.85], [2.283, 10.496, 5.534], [5.04, 10.316, 10.027], [1.587, 5.793, 12.325], [10.246, 2.512, 12.386], [5.087, 6.544, 9.857], [9.384, 10.019, 6.494], [2.674, 8.983, 6.048], [4.204, 9.258, 6.625], [2.622, 1.268, 6.518], [8.585, 3.684, 6.531], [8.774, 4.814, 7.711], [2.877, 6.382, 7.437], [2.595, 1.16, 9.623], [6.706, 0.15, 6.298], [2.934, 7.616, 5.166], [1.292, 8.655, 6.879], [3.766, 5.073, 16.924], [8.154, 0.487, 7.026], [1.854, 2.555, 5.939], [8.459, 8.91, 10.755], [3.234, 4.774, 9.377], [2.406, 9.171, 13.22], [5.505, 3.973, 10.545], [9.471, 7.399, 7.098], [9.251, 3.473, 13.281], [7.084, 4.106, 5.94], [7.061, 6.908, 11.576], [0.15, 1.198, 11.55], [5.641, 1.125, 10.844], [5.492, 8.942, 10.763], [10.009, 3.853, 5.685], [5.543, 4.683, 8.088], [1.151, 8.292, 11.416], [9.724, 6.569, 11.313], [8.41, 7.291, 10.736], [4.757, 6.791, 12.468], [5.174, 7.531, 16.547], [2.164, 1.002, 8.077], [5.515, 7.371, 11.171], [2.068, 5.464, 8.5], [8.936, 2.65, 14.638], [3.67, 2.345, 9.825], [7.926, 4.039, 12.615], [8.352, 6.4, 7.73], [6.032, 5.204, 6.614], [10.206, 9.215, 8.871], [9.342, 3.326, 22.19], [1.836, 10.186, 21.571], [2.179, 5.146, 19.931], [9.161, 8.78, 16.066], [6.633, 8.312, 16.693], [4.7, 7.211, 18.061], [3.279, 8.587, 22.019], [7.176, 0.22, 14.634], [5.441, 1.723, 19.987], [8.682, 5.014, 18.486], [9.92, 8.67, 23.834], [5.903, 3.583, 21.153], [1.867, 1.591, 23.496], [3.048, 1.55, 21.833], [7.439, 2.106, 15.722], [4.991, 5.585, 21.021], [1.795, 5.237, 16.747], [4.096, 3.368, 21.985], [8.653, 1.407, 21.985], [0.013, 10.209, 19.824], [2.459, 0.354, 17.319], [6.777, 4.742, 22.73], [6.013, 10.396, 20.837], [3.494, 2.269, 14.928], [9.733, 7.02, 21.948], [7.179, 7.733, 23.761], [5.904, 6.606, 22.809], [4.2, 10.178, 19.111], [9.847, 10.161, 21.694], [1.471, 3.542, 21.696], [1.948, 8.638, 23.65], [7.861, 0.841, 20.047], [5.956, 3.174, 14.544], [0.593, 6.913, 23.409], [1.69, 6.802, 21.711], [7.803, 3.645, 17.259], [3.096, 8.706, 18.284], [9.93, 5.066, 20.202], [1.859, 5.017, 23.719], [3.99, 1.565, 18.371], [1.342, 1.806, 15.693], [0.632, 10.119, 15.972], [7.535, 8.513, 14.92], [1.311, 8.764, 19.339], [8.686, 5.23, 21.95], [7.241, 6.465, 18.627], [7.169, 2.099, 18.612], [2.617, 1.925, 19.922], [5.639, 7.173, 19.848], [2.99, 5.163, 22.01], [0.479, 3.375, 23.39], [3.512, 7.809, 20.106], [8.349, 8.529, 22.356], [9.862, 1.41, 23.678], [8.268, 8.305, 18.319], [3.886, 8.529, 16.241], [10.425, 1.764, 19.894], [7.346, 10.323, 22.354], [0.842, 6.693, 19.63], [9.883, 5.2, 23.731], [6.602, 8.972, 19.436], [5.363, 8.378, 21.572], [7.346, 6.84, 21.304], [9.808, 9.842, 17.952], [3.908, 6.753, 23.071], [4.274, 0.01, 22.257], [9.702, 6.834, 18.252], [9.09, 8.692, 20.079], [1.141, 3.365, 19.566], [5.661, 1.696, 17.235], [0.26, 4.407, 17.869], [0.654, 10.26, 23.284], [1.837, 3.917, 14.677], [5.753, 9.022, 13.928], [2.586, 3.321, 17.805], [3.624, 7.766, 14.114], [3.809, 4.123, 17.885], [0.586, 10.413, 12.414], [1.529, 0.598, 16.35], [4.728, 3.698, 18.749], [10.142, 4.786, 13.73], [2.207, 2.629, 15.067], [7.927, 6.833, 14.19], [1.407, 9.297, 12.363], [1.871, 6.87, 17.82], [6.823, 2.203, 22.164], [10.064, 9.63, 16.633], [8.145, 1.09, 17.225], [1.681, 6.302, 14.911], [5.047, 0.753, 13.669], [5.97, 10.365, 14.05], [6.539, 5.42, 13.488]]}, "structure_after_r2SCAN": {"cell_angstrom": [10.5, 10.5, 29.0], "elements": "O O Si Si Si O O O Si O O Si O O Si O Si O Si Si O O O O O Si O Si O O O O Si O Si Si O O Si O O O O Si O O O O O O Si O O Si O O O O O O Si O Si O Si Si O O O Si Si O O O O O O O Hf O O Hf O Hf O Hf Hf O Hf O Hf Hf O O Hf O O O Hf O O O O O O Hf O O Hf O O Hf O O Hf O Hf O Hf O Hf Hf Hf O Hf O Hf O O O Hf O O O O O O O O O Hf O O Hf O O O Sm B O B O O B O B O O B O O O B Sm", "tags": "11100011100110011011101000011110000000100010011110101111001111101011100022111121112122111221121122212221122111211111211112212211121212112211111211111111111111111111", "positions_angstrom": [[3.423, 10.306, 10.091], [9.428, 0.809, 10.568], [0.854, 6.677, 11.179], [5.177, 0.056, 6.905], [10.236, 8.836, 7.29], [8.065, 0.122, 8.604], [5.306, 6.426, 15.228], [1.393, 1.487, 10.569], [4.799, 2.182, 13.901], [1.141, 4.42, 7.684], [4.697, 5.555, 5.724], [1.177, 5.081, 13.799], [7.666, 3.709, 19.873], [2.021, 5.082, 5.319], [1.091, 3.98, 6.118], [4.361, 2.797, 12.459], [4.847, 2.537, 10.928], [6.965, 6.523, 6.867], [9.055, 10.014, 9.715], [4.824, 5.011, 9.468], [1.214, 6.274, 9.636], [5.476, 10.496, 8.468], [8.113, 6.817, 9.241], [4.266, 1.364, 6.505], [8.49, 2.088, 6.875], [3.159, 6.142, 5.85], [2.283, 10.496, 5.534], [5.058, 10.314, 10.026], [1.57, 5.682, 12.313], [10.318, 2.464, 12.393], [5.098, 6.561, 9.811], [9.384, 10.019, 6.494], [2.674, 8.983, 6.048], [4.204, 9.258, 6.625], [2.622, 1.268, 6.518], [8.585, 3.684, 6.531], [8.774, 4.814, 7.711], [2.877, 6.382, 7.437], [2.615, 1.139, 9.624], [6.706, 0.15, 6.298], [2.934, 7.616, 5.166], [1.292, 8.655, 6.879], [3.833, 4.906, 16.897], [8.154, 0.487, 7.026], [1.854, 2.555, 5.939], [8.473, 8.914, 10.753], [3.235, 4.769, 9.37], [2.506, 9.346, 13.149], [5.49, 3.99, 10.556], [9.471, 7.399, 7.098], [9.277, 3.388, 13.275], [7.084, 4.106, 5.94], [7.062, 6.904, 11.546], [0.158, 1.15, 11.547], [5.673, 1.13, 10.81], [5.528, 8.946, 10.751], [10.009, 3.853, 5.685], [5.543, 4.683, 8.088], [1.267, 8.198, 11.484], [9.733, 6.585, 11.33], [8.42, 7.294, 10.736], [4.719, 6.771, 12.392], [5.266, 7.387, 16.509], [2.164, 1.002, 8.077], [5.522, 7.373, 11.141], [2.068, 5.464, 8.5], [8.975, 2.541, 14.609], [3.675, 2.337, 9.83], [7.972, 3.926, 12.554], [8.352, 6.4, 7.73], [6.032, 5.204, 6.614], [10.206, 9.215, 8.871], [9.458, 3.143, 22.164], [1.952, 10.004, 21.546], [2.261, 4.971, 19.894], [9.296, 8.643, 16.008], [6.747, 8.122, 16.627], [4.83, 7.055, 18.029], [3.394, 8.404, 21.994], [7.244, 0.118, 14.581], [5.577, 1.552, 19.941], [8.793, 4.838, 18.459], [10.036, 8.488, 23.809], [6.022, 3.403, 21.137], [1.982, 1.409, 23.471], [3.163, 1.367, 21.808], [7.5, 1.963, 15.715], [5.112, 5.409, 20.996], [1.864, 5.076, 16.749], [4.212, 3.186, 21.96], [8.769, 1.225, 21.96], [0.142, 10.035, 19.805], [2.567, 0.241, 17.297], [6.893, 4.56, 22.705], [6.128, 10.213, 20.814], [3.544, 2.149, 14.9], [9.848, 6.838, 21.923], [7.295, 7.55, 23.736], [6.02, 6.424, 22.784], [4.327, 10.016, 19.094], [9.963, 9.979, 21.669], [1.587, 3.36, 21.671], [2.063, 8.455, 23.624], [7.993, 0.646, 20.023], [6.014, 3.013, 14.544], [0.709, 6.73, 23.384], [1.806, 6.619, 21.686], [7.922, 3.458, 17.238], [3.222, 8.532, 18.296], [10.025, 4.907, 20.176], [1.975, 4.835, 23.694], [4.108, 1.408, 18.349], [1.406, 1.665, 15.671], [0.784, 9.947, 15.941], [7.658, 8.43, 14.883], [1.439, 8.593, 19.33], [8.802, 5.047, 21.925], [7.367, 6.295, 18.604], [7.301, 1.905, 18.593], [2.727, 1.75, 19.896], [5.77, 6.991, 19.823], [3.106, 4.98, 21.985], [0.594, 3.192, 23.365], [3.637, 7.62, 20.084], [8.465, 8.347, 22.331], [9.978, 1.227, 23.652], [8.403, 8.128, 18.287], [3.999, 8.43, 16.255], [10.528, 1.589, 19.906], [7.462, 10.14, 22.328], [0.931, 6.533, 19.623], [9.999, 5.018, 23.705], [6.739, 8.79, 19.418], [5.479, 8.195, 21.547], [7.462, 6.668, 21.278], [9.952, 9.686, 17.918], [4.024, 6.571, 23.046], [4.39, -0.172, 22.232], [9.824, 6.654, 18.187], [9.257, 8.481, 20.028], [1.248, 3.183, 19.55], [5.762, 1.56, 17.196], [0.345, 4.221, 17.851], [0.77, 10.077, 23.258], [1.867, 3.765, 14.591], [5.828, 8.897, 13.916], [2.664, 3.155, 17.778], [3.555, 7.727, 14.097], [3.882, 3.956, 17.862], [0.503, 10.302, 12.355], [1.642, 0.461, 16.326], [4.796, 3.537, 18.733], [10.139, 4.711, 13.759], [2.25, 2.493, 15.024], [7.956, 6.739, 14.141], [1.459, 9.297, 12.346], [1.978, 6.695, 17.815], [6.933, 2.01, 22.128], [10.204, 9.471, 16.6], [8.221, 0.89, 17.182], [1.707, 6.161, 14.908], [5.103, 0.625, 13.621], [6.036, 10.241, 14.014], [6.482, 5.305, 13.443]]}, "notes_on_the_results": {"known_limit": "Where our DFT code holds a lanthanide's 4f shell in the core, it uses pslibrary's PAW files with an added f projector. That projector was set by agreement with VASP, so a repeat in VASP isn't wholly independent. "}, "run_times": ["melt and quench of 2 cells with the learned potential PET-MAD, 64 runs (164 atoms): 2,184 to 7,458 s each on 4 vCPUs (AMD EPYC, Intel Xeon).", "r²SCAN relaxation in our DFT code, 128 runs (164 atoms): 127 to 865 s each on 16 vCPUs (AMD EPYC, Intel Xeon).", "HSE06 single point in our DFT code, 4 runs (164 atoms): 640 to 742 s each on 16 vCPUs (AMD EPYC, Intel Xeon)."]}